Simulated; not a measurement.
{"formula": "Ca3Pd", "space_group": "Pnma", "property": "vacancy", "of": {"defect": "Pd vacancy", "charge": 0}, "method": {"name": "r²SCAN supercell, relaxed in a fixed cell", "program": "dft", "known_error": "In 25 pure metals the vacancy's energy was 0.3 eV from the measured one on average and up to 1.1 eV off; no alloy or metallic compound was checked, and of magnetic compounds only two oxides, whose O vacancies were 0.3 and 0.9 eV too high."}, "notes": ["It is in a supercell of 48 atoms that repeats every 10.2 Å.", "In the compound the chemical potential of Pd is at most its element's, and wherever it is lower, the vacancy costs less by as much."], "values": {"formation_energy_with_its_atom_put_in_its_element_eV": 1.85, "the_same_with_no_atom_moved_eV": 1.97, "element_as": "fcc Pd (space group Fm-3m, ferromagnetic in r²SCAN, unlike the real metal; the moments lower that metal by about 10 meV per Pd atom)", "change_of_net_moment_muB": 0.0}, "structure": {"cell": {"a": 7.716, "b": 9.801, "c": 6.662}, "sites": [["Ca", "4c", 0.0426, 0.25, 0.1456], ["Ca", "8d", 0.1698, 0.0676, 0.6654], ["Pd", "4c", 0.3775, 0.25, 0.9532]], "relaxed_in": "r²SCAN", "starting_structure": "a calculated one from the Materials Project"}, "ground_state": {"method": "r²SCAN", "program": "dft", "energy_above_hull_meV_per_atom": 0, "magnetic_order": "none"}, "notes_on_the_results": {"notes": ["Relaxing moves the nearest atoms: 8 Ca by between 0.06 Å inwards and 0.18 Å outwards.", "A learned potential (PET-OMat) gave DFT its first guess, and found no other low minimum by pushing the atoms around this vacancy."]}, "run_times": {"this_property": ["The learned potential PET-OMat, relaxations of a supercell with a vacancy (47 atoms, 1 defect position): 25 s on 16 vCPUs (Intel Xeon).", "r²SCAN relaxation in a fixed cell, 2 runs (12 k-points, 4 steps): 67 s (47 atoms) and 92 s (48 atoms) on 16 vCPUs (Intel Xeon).", "r²SCAN single point, 5 runs: from 46 s (47 atoms, 12 k-points) to 9.5 min (47 atoms, 12 k-points, spin-polarised) on 16 vCPUs, summing to 17 min.", "r²SCAN single point (16 atoms, 36 k-points): 54 s on 4 vCPUs (Intel Xeon).", "Together these used 5.4 vCPU-hours.", "Its runs, timed or not, include those on the perfect crystal, but not any shared ones behind its element's energy."]}}